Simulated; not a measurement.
{"formula": "Ge4Sb2Te7", "space_group": "R-3m", "property": "Mössbauer parameters", "of": {"nucleus": "121Sb"}, "method": {"name": "r²SCAN+rVV10", "program": "dft", "known_error": "These runs use's own PAW data, which differ from the ground state's."}, "notes": ["The parameters are for atoms at rest. Velocities are for the γ ray of 37.13 keV. The coupling is eQVzz, for the ground level's tabulated quadrupole moment Q of −543 mb (Stone, IAEA, INDC(NDS)-0833, 2021).", "Spin–orbit coupling is left out, which can move the gradients at and beside Sb and Te. In our tests it moved some heavy elements' by next to nothing, and Bi's in Bi₂Se₃ by over half.", "The remaining notes are on the crystal's structure and ground state.", "The ground state's two gaps alone don't show whether spin–orbit coupling has inverted the bands.", "Without spin–orbit coupling, a narrow gap in r²SCAN+rVV10 of a compound of Sb, Te, Hg or Tl can be too wide as well as too narrow.", "With spin–orbit coupling a gap in r²SCAN+rVV10 is usually too narrow, unless the bands are inverted, so it needn't be nearer the real one than the gap without."], "structure": {"cell": {"a": 4.23, "c": 72.338}, "sites": [["Ge", "6c", 0, 0, 0.0708], ["Ge", "6c", 0, 0, 0.3098], ["Sb", "6c", 0, 0, 0.4553], ["Te", "3a", 0, 0, 0], ["Te", "6c", 0, 0, 0.1456], ["Te", "6c", 0, 0, 0.2394], ["Te", "6c", 0, 0, 0.3804]], "relaxed_in": "r²SCAN+rVV10", "starting_structure": "a calculated one, made by putting other elements into a structure from the Materials Project or the Crystallography Open Database and relaxing it with the learned potential PET-OMat"}, "values": {"sites": {"Sb": {"isomer_shift_mm_per_s": -5.97, "quadrupole_coupling_mm_per_s": -0.33, "Vzz_1e21_V_per_m2": 0.74, "asymmetry": 0, "Vzz_axis": "along c"}}}, "ground_state": {"method": "r²SCAN+rVV10", "program": "dft", "energy_above_hull_meV_per_atom": 27, "magnetic_order": "none"}, "notes_on_the_results": {"notes": ["By Löwdin's projections in the DFT code, Sb's valence shell holds 1.92 s and 2.77 p electrons, of which the p orbital along the axis of Vzz holds 0.92 electrons, and the two across it 0.93 each on average. These counts move charge from anions to cations, so they compare only between sites with like neighbours, and to about 0.03 electron. In our tests an imbalance of under 0.2 electron followed the gradient poorly. In a few test crystals an s electron was worth about −19 mm/s of shift, and a p electron +1.", "The isomer shift is against InSb, from the density at the nucleus by a straight line that is fitted to the measured shifts of 16 sites. How well it ranks similar crystals hasn't been tested."]}, "run_times": {"this_property": ["r²SCAN+rVV10 single point with electric field gradients (13 atoms, 512 k-points): 60 s on 4 vCPUs (Intel Xeon).", "r²SCAN+rVV10 single point with electric field gradients on a coarser k-mesh as a check (13 atoms, 289 k-points): 63 s on 4 vCPUs (Intel Xeon).", "r²SCAN+rVV10 single point (13 atoms, 121 k-points): 35 s on 4 vCPUs (AMD EPYC).", "Together these used 11 vCPU-minutes."]}}